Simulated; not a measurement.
{"formula": "Nb2NiSeS4", "space_group": "Cmcm", "property": "optical response and colour of a metal", "method": {"name": "r²SCAN+rVV10", "program": "dft", "known_error": "In our tests on 21 metals, its reflectance near 633 nm missed the measured one by 4 percentage points in the median, but by 19 to 28 in copper, TiN and AuAl₂, and in an earlier test by 38 in VN."}, "notes": ["The spectrum is that of independent particles, without local fields or spin–orbit coupling. The free electrons' damping isn't calculated, but taken as 0.1 eV. The transitions between bands are smeared by 0.1 eV, and their lifetimes, which would smooth peaks and dips, are left out.", "A reflectance is a flat surface's at normal incidence, and the colour is that of its mirror reflection in daylight. They and ε are means over polarisations. The film is free-standing and has that mean ε, and the sunlight is AM1.5G. The sphere is far smaller than the wavelength, and a value for a range is a mean over photon energy.", "Local fields would change ε most for light polarised perpendicular to its layers."], "caution": "Some of these results are doubtful; see the notes after them.", "structure": {"cell": {"a": 3.419, "b": 12.283, "c": 15.307}, "sites": [["Ni", "4c", 0, 0.2081, 0.25], ["Nb", "8f", 0, 0.2723, 0.6066], ["Se", "4c", 0, 0.8395, 0.25], ["S", "8f", 0, 0.0935, 0.1404], ["S", "8f", 0, 0.3557, 0.0456]], "relaxed_in": "r²SCAN+rVV10", "starting_structure": "a calculated one, made by putting other elements into a structure from the Materials Project or the Crystallography Open Database and relaxing it with the learned potential PET-OMat"}, "values": {"unscreened_plasma_energy_of_free_electrons_eV": null, "polarisation_of_plasmon_and_onset": "none, as they are those of the mean ε", "lowest_plasmon_eV": null, "interband_onset_eV": null, "reflectance_percent": {"450 nm": 38, "550 nm": 38, "633 nm": 43, "650 nm": 43}, "permittivity_at_633_nm": {"ε1": 4.3, "ε2": 14}, "interband_ε2": {"0.5 eV": 8.0, "0.75 eV": 9.3, "1 eV": 7.0, "1.25 eV": 9.7, "1.5 eV": 12, "2 eV": 14, "3 eV": 6.6, "5 eV": 10}, "colour_CIELAB": {"L*": 69, "a*": 3, "b*": 3, "C*": 4}, "sunlight_absorbed_by_an_opaque_piece_percent": 61, "daylight_through_a_10_nm_film_percent": 38, "width_of_hyperbolic_range_eV": 0.05, "absorption_of_a_small_sphere_in_water_um2_per_um3": {"400 to 700 nm": 14, "700 to 1350 nm": 3.8}, "mean_interband_ε2_from_800_to_2500_nm": 9.1}, "ground_state": {"method": "r²SCAN+rVV10", "program": "dft", "energy_above_hull_meV_per_atom": 65, "magnetic_order": "none"}, "notes_on_the_results": {"notes": ["In this method it is a semimetal, whose few free carriers depend on how the Fermi level is smeared. Their plasma energy comes out about 1.1 eV (1.6 along a, 0.3 along b and 0.8 along c), which is too rough to count as a value, and the plasmon gets none either.", "Up to 8 eV, the mean ε₂ of the transitions between bands has local peaks of 18 at 1.8 eV and 10 at 5.0 eV. It is already over 1 at 0.3 eV, the lowest energy that is looked at, so no onset is given.", "At 633 nm, by axis, ε is 8.6 + 17i along a, 7.8 + 2.8i along b and −3.4 + 23i along c. Depending on the polarisation, it reflects 46% along a, 24% along b and 59% along c, a contrast of 35 points.", "The absorption of a small sphere of it in water has no strong, clear peak between 0.5 and 5 eV, but rises to 37 μm² per μm³ by 5 eV. The sphere's plasmon needs ε₁ near −3.5 and a small ε₂.", "From 0.3 eV, the lowest energy that is looked at, to 0.35 eV the crystal is hyperbolic: ε₁ is negative for one polarisation and positive for another, and in both larger in size than ε₂. The loss matters least at 0.30 eV, where ε is −48 + 42i along a, 11 + 4.3i along b and 11 + 13i along c. Its upper end is set by the negative ε₁, and just beyond it ε is −28 + 29i along a."]}, "run_times": {"this_property": ["r²SCAN+rVV10 single point with independent-particle optics (16 atoms, 240 k-points, 207 bands, k·p interpolation between the k-points): 65 s on 16 vCPUs (AMD EPYC)."]}}